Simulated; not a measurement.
{"formula": "Cu2ZrTe3", "space_group": "C2/m", "property": "point defect", "of": {"defect": "interstitial Zr"}, "method": {"name": "HSE06 supercell at one k-point, with the atoms held where r²SCAN+rVV10 left them after a search in PBEsol, and corrected for its size", "program": "VASP 6.6.1, with our DFT code for the band gap and the permittivities, and pydefect 0.10.1 for the correction", "known_error": "This sort of defect wasn't checked systematically, but donors' levels deeper than 0.1 eV were 0.3 eV from measured ones on average, and anion vacancies' 0.5 eV; those tests had no host whose gap r²SCAN closes."}, "notes": ["Charges from +4 to +2 were calculated, in a supercell of 48 atoms whose images lie 10.9 Å apart. There, at one mean-value k-point, away from Γ, VASP relaxed nine defect structures with PBEsol, and then, with r²SCAN+rVV10, the best at each charge that the defect held. A relaxation stops, often at its first step in the second functional, once it is predicted to gain under 4 meV more in the first or 8 meV in the second, and that gain is counted. One that runs out of steps may have up to 50 meV left. The size correction (after Kumagai and Oba) uses a static permittivity of 11 to 21 by axis, from our DFT code's perturbation theory with r²SCAN. That functional gives this crystal next to no gap, so the permittivity is a rough one, from a coarse k-mesh that avoids the points of high symmetry, and with the response to a field in HSE06.", "VASP then ran HSE06 on two of the defect's structures and on the perfect cell, with the atoms held. Those are the states that were stable in r²SCAN or might become so, with any other spin that lay lowest in PBEsol but that neither of the two could hold, and the hybrid hasn't tested any other charge. The valence-band top is the perfect cell's highest level, moved by r²SCAN's step from its k-point to the true top, and the gap of 0.3 eV is HSE06's by our DFT code. Spin–orbit coupling is left out, and may narrow that gap by up to a few tenths of an eV.", "Where Zr has a partly filled d or f shell, its levels are less sure, since its structures and spins come from semilocal functionals, and a hybrid too can misplace such a shell.", "Each charge's spin was chosen at a k-point that splits degenerate levels, and in PBEsol unless another came close there, so a higher one may be the true one. Only its likeliest places were calculated, so a lower one may have been missed. Only the nearest neighbours are listed, so longer bonds may be left out.", "The remaining notes are on the crystal's structure and ground state.", "r²SCAN+rVV10 puts Cu's and Ag's filled d levels too high, so such a compound's gap is typically 0.6 to 1.1 eV too narrow, and can close."], "caution": "Some of these results are doubtful; see the notes after them.", "values": {"host_band_gap_eV": 0.3, "stable_charges": null, "transition_levels": [{"charges": "+3/+1", "above_valence_band_eV": null, "below_conduction_band_eV": null}, {"charges": "+1/0", "above_valence_band_eV": null, "below_conduction_band_eV": null}]}, "structure": {"cell": {"a": 20.375, "b": 4.062, "c": 7.289, "beta": 98.83}, "sites": [["Cu", "4i", 0.0487, 0, 0.1482], ["Cu", "4i", 0.2857, 0, 0.576], ["Zr", "4i", 0.3539, 0, 0.9493], ["Te", "4i", 0.079, 0, 0.8171], ["Te", "4i", 0.2499, 0, 0.2204], ["Te", "4i", 0.4154, 0, 0.6372]], "relaxed_in": "r²SCAN+rVV10", "starting_structure": "a calculated one from the Materials Project"}, "ground_state": {"method": "r²SCAN+rVV10", "program": "our DFT code", "energy_above_hull_meV_per_atom": 0, "magnetic_order": "none"}, "notes_on_the_results": {"notes": ["The study in r²SCAN has these doubts. Whether a charge more negative than +1 is stable isn't known, since that turns on an energy that this method can't give. The hybrid ran only on its structures, so a level beside a charge of 0 isn't settled here either.", "As the Fermi level rises through the gap, the defect's charge seems to go from +3 to +1, then 0. (+3/+1) isn't settled: at a charge of +1, not every starting structure settled in the search for a distortion that traps its electron. (+1/0) isn't settled: at a charge of +1, not every starting structure settled in the search for a distortion that traps its electron. It isn't known whether the defect can turn negative.", "Counting from the valence-band top, the study from r²SCAN+rVV10's energies, in the same gap, has (+3/+1) not settled; (+1/0) not settled. Not all of that study's levels are settled.", "At a charge of +3, with one unpaired electron and 64% of the atoms' spin on one Zr, it has 6 Te at 2.82 to 2.96 Å and 2 Cu at 2.93 Å. At a charge of +2, it has 6 Te at 2.81 to 2.94 Å and 2 Cu at 2.91 Å.", "In r²SCAN+rVV10 the crystal's bands meet or nearly do, so its step to the valence-band top is rough."]}, "run_times": {"this_property": ["Our DFT code, r²SCAN single point (12 atoms, 36 k-points): 10 s on 4 vCPUs (AMD EPYC).", "Our DFT code, r²SCAN single point (12 atoms, 360 k-points): 16 s on 16 vCPUs (AMD EPYC).", "Our DFT code, r²SCAN single point with band energies, 3 runs (12 atoms, 160 k-points): from 10 s (bands at 21 k-points) to 22 s (bands at 233 k-points) on 16 vCPUs (AMD EPYC), summing to 43 s.", "Our DFT code, r²SCAN single point with band energies (12 atoms, 80 k-points, bands at 4 k-points): 20 s on 4 vCPUs (AMD EPYC).", "Our DFT code, HSE06 single point with band energies, 4 runs (12 atoms, 64 k-points): from 6.2 min (bands at 3 k-points) to 8.2 min (bands at 11 k-points) on 16 vCPUs (AMD EPYC), summing to 30 min.", "Our DFT code, HSE06 single point (12 atoms, 64 k-points): 3.6 min on 16 vCPUs (AMD EPYC).", "Our DFT code, r²SCAN DFPT permittivity and Born charges with their ground state, stopped by an error (12 atoms, 36 k-points): 4.5 min on 16 vCPUs (AMD EPYC).", "Our DFT code, HSE06 DFPT permittivity and Born charges with their ground state (12 atoms, 36 k-points): 46 min on 32 vCPUs (AMD EPYC).", "Our DFT code, r²SCAN DFPT Γ-point phonons with their ground state (12 atoms, 36 k-points): 19 min on 16 vCPUs (AMD EPYC).", "pydefect, finite-size charge corrections, 15 runs: 2 to 3 s each on 4 vCPUs (AMD EPYC), summing to 33 s.", "Its runs, timed or not, include those on the perfect crystal, and the semilocal search for the defect's structures."]}}